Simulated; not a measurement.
{"step": "NH2NH* → NHNH* + H*", "face": "Ni(111)", "about": "Part of a network of reactions for the thermal atomic layer deposition of Ni on itself. The slab was cut from the crystal at rev-vdW-DF2's lattice (a = 3.497 Å), and is 6.1 Å thick, with its lowest 50% of atoms held. It's a magnet in rev-vdW-DF2, with up to 0.7 μB on an atom, and the learned potentials that proposed its structures take no spin. In rev-vdW-DF2's tests of this slab with Cl, CO and an adatom, a finer k-mesh than the energies' moved an energy of adsorption by up to 0.01 eV (0.8%), a wider cell (where the site was the same) by 0.007 eV (0.4%), and more held layers by 0.01 eV (0.6%), where the percentages are of those energies' mean size. r²SCAN+rVV10 makes the clean slab a stronger magnet than rev-vdW-DF2 does (0.81 μB an atom against 0.65), and can stand apart on it: counted from CH₄ and H₂, it puts a C atom 0.48 eV higher, against at most 0.13 on the pure metals without spin.", "method": "Plane-wave PAW DFT in our DFT code. rev-vdW-DF2 made the structures and vibrations, from starts that learned potentials proposed, and r²SCAN+rVV10, optB88-vdW and RPBE are single points on those structures. optB88-vdW is close kin to rev-vdW-DF2, so their agreement shows little, and RPBE has no dispersion, so it binds large fragments too weakly. A star marks what is adsorbed. Each fragment is alone in its cell on a clean face, where a film that grows is crowded and rough. Energies are electronic, with no zero-point energy unless they say so. The slab is Ni64, with its lowest 32 atoms held, in a cell of 0.85 nm² by 22.5 Å, with a dipole correction. Its k-mesh is 2×2 shifted for structures and 3×3 shifted for energies, which are extrapolated from a Gaussian smearing of 0.2 eV. Each energy had a search for lower electronic states. rev-vdW-DF2's also tested for a magnet, and the other methods have spin only where it found one. Wavenumbers are with the slab held still, so by the reduced mass the stretch of a bond to one of its atoms is too low, by up to about half where that atom is much the lighter. Reactants and products are each at their lowest found, and apart, from runs that aren't among those timed here. Atoms count as bonded within 1.22 times the sum of their covalent radii plus 0.1 Å, and hollows of different stacking aren't told apart.", "search": "The learned potential PET-MAD began 18 scans and 40 guesses with the bonds half made, and refined the lowest, which it also tried at 24 other places. Another learned potential climbed from 32 copies of the lowest tops. DFT tried 1 of the lowest paths, and a lower one may exist. Moves between sites and conformers are taken to be faster than the step. One calculator jumped between all these structures, which is the likely cause of any warning on its trajectory's energy.", "known_errors": ["Against 15 barriers of small molecules on Ru, Rh, Ir and NiAl, derived from measurements (three are those of functionals that match molecular beams, one of them RPBE), the mean absolute error was 0.41 eV (46% of the mean size) in rev-vdW-DF2, 0.50 (55%) in r²SCAN+rVV10, 0.35 (39%) in optB88-vdW and 0.16 (18%) in RPBE. On average rev-vdW-DF2 put the 7 from the gas 0.56 eV (77%) too low, the 5 splittings on the surface 0.29 eV (31%) too low and the 3 recombinations 0.28 eV (22%) too high. In rev-vdW-DF2, 29 differences between them of over 0.2 eV (0.87 on average) were 58% off, and 86% had the right sign. So rev-vdW-DF2 missed our pass mark (0.2 eV and 25%, with differences under 50% off and 85% right in sign). RPBE met it. Trends between faces are barely tested. No measured case had a halogen, a precursor or a large ligand, or was on Mo or a silicide.", "A random 162 steps were searched again on PET-MAD alone, about three times as hard and from another seed. In rev-vdW-DF2 its top was over 0.1 eV lower (about 14% of a typical barrier) in 24, and that much higher in 11. Only 10 of the lower ones were converged saddles that lead to the products, and those were at most 0.5 eV lower.", "As a test of the program alone, VASP made r²SCAN+rVV10 single points on the same structures for 1099 steps of smaller fragments without spin. Its barriers differed from our DFT code's by a mean 0.004 eV (0.6% of their mean size), and by at most 0.03."], "outcome": "The top is a saddle that was converged on DFT's forces, with a negative curvature along its mode. DFT relaxations from its two sides gave the structures before and after it. Those could stop at 0.05 eV/Å, so either may be a shelf and no true minimum.", "top_above_the_reactants_eV": {"rev-vdW-DF2": 1.26, "r²SCAN+rVV10": 1.46, "optB88-vdW": 1.32, "RPBE": 1.36, "range": "0.20 eV, 15% of their mean size (0.20 eV without RPBE)"}, "reaction_energy_eV": {"rev-vdW-DF2": 0.12, "r²SCAN+rVV10": 0.14, "optB88-vdW": 0.19, "RPBE": 0.26, "range": "0.14 eV, 79% of their mean size (0.07 eV without RPBE)", "signs": "agree"}, "rates": {"about": "By transition-state theory, at kT/h over the highest in free energy of the top and the two sides, with no tunnelling, diffusion or count of equivalent paths. Where two fragments meet, a constant is per site, and is to be multiplied by both coverages. The adsorbate's atoms vibrate harmonically on a rigid slab, with imaginary modes and those under 50 cm⁻¹ raised to that, which understates the entropy of what is loosely bound.", "°C": [200, 300, 400], "forward": {"rev-vdW-DF2_zero_point_change_to_the_top_eV": -0.28, "rev-vdW-DF2_prefactor_over_the_top_at_300_°C_per_s": "1.8e+13", "log10_rate_constant_per_s": {"rev-vdW-DF2": [2.7, 4.6, 6.0], "r²SCAN+rVV10": [0.5, 2.8, 4.5], "optB88-vdW": [2.1, 4.1, 5.6], "RPBE": [1.7, 3.8, 5.3], "range": [2.2, 1.8, 1.5], "range_without_RPBE": [2.2, 1.8, 1.5]}}, "backward": {"rev-vdW-DF2_zero_point_change_to_the_top_eV": -0.11, "rev-vdW-DF2_prefactor_over_the_top_at_300_°C_per_s": "2.0e+13", "log10_rate_constant_per_s": {"rev-vdW-DF2": [2.2, 4.2, 5.7], "r²SCAN+rVV10": [0.2, 2.6, 4.3], "optB88-vdW": [2.3, 4.3, 5.8], "RPBE": [2.7, 4.6, 6.0], "range": [2.5, 2.0, 1.7], "range_without_RPBE": [2.1, 1.7, 1.5]}}}, "in_rev-vdW-DF2": {"apart": {"NH2NH*": "N to 2 Ni; N to 1 Ni", "H*": "H to 3 Ni", "NHNH*": "N to 2 Ni (×2)"}, "along_the_path": {"before": {"eV_against_the_top_on_the_structures_mesh": -1.25, "parting_N3–H5_Å": 1.03, "bonded": "N to 2 Ni; N to 1 Ni"}, "top": {"eV_against_the_top_on_the_structures_mesh": 0.0, "parting_N3–H5_Å": 1.49, "bonded": "N to 2 Ni; N to 1 Ni; H to 2 Ni"}, "after": {"eV_against_the_top_on_the_structures_mesh": -1.03, "parting_N3–H5_Å": 2.72, "bonded": "N to 2 Ni (×2); H to 3 Ni"}}, "at_the_top": {"bonds_to_the_slab_Å": {"N1–Ni(s)": [1.93, 1.94], "N3–Ni(s)": [1.9], "H5–Ni(s)": [1.7, 1.8]}, "own_bonds_Å": {"N1–H2": 1.03, "N1–N3": 1.38, "N3–H4": 1.03}, "bader_charge_e": -0.4, "bader_charges_e": {"N1": -0.64, "H2": 0.38, "N3": -0.6, "H4": 0.38, "H5": 0.08}, "work_function_eV": {"clean": 5.33, "with_it": 4.37}, "d_band_centre_of_the_bonded_atoms_when_clean_eV": -1.46, "moment_of_the_cell_μB": {"clean": 41.45, "with_it": 40.29}, "largest_move_of_a_slab_atom_Å": 0.14, "wavenumbers_cm-1": "1224i 201 229 294 357 416 462 576 623 884 1026 1168 1330 3312 3323", "structure_Å": "N1 0.00 0.00 1.57; H2 0.05 0.58 2.41; N3 0.00 -1.35 1.82; H4 0.43 -1.66 2.70; H5 -1.22 -1.98 1.25; Ni(s) -1.18 0.31 0.06; Ni(s) 1.28 0.26 0.13; Ni(s) 0.12 -2.04 0.05; Ni(s) -2.41 -1.95 0.03"}}, "run_times": ["a search for a fragment's poses with the learned potential PET-MAD (69 atoms): 148 s on 16 vCPUs (AMD EPYC).", "a search for a step's saddles with the learned potential PET-MAD (69 atoms): 880 s on 16 vCPUs (AMD EPYC).", "rev-vdW-DF2 search for a saddle and its ends in our DFT code, with the learned potential PET-MAD choosing the steps (69 atoms): 957 s on 16 vCPUs (AMD EPYC).", "rev-vdW-DF2 relaxation of a slab in our DFT code (64 atoms): 78 s on 16 vCPUs (AMD EPYC).", "rev-vdW-DF2 single point on a slab in our DFT code, with a search for lower electronic states, 3 runs (64 to 69 atoms): 145 to 449 s each on 16 vCPUs (AMD EPYC, Intel Xeon).", "r²SCAN+rVV10 single point on a slab in our DFT code, with a search for lower electronic states, 2 runs (64 to 69 atoms): 550 to 979 s each on 16 vCPUs (Intel Xeon).", "optB88-vdW single point on a slab in our DFT code, with a search for lower electronic states, 2 runs (64 to 69 atoms): 158 to 296 s each on 16 vCPUs (AMD EPYC, Intel Xeon).", "RPBE single point on a slab in our DFT code, with a search for lower electronic states, 2 runs (64 to 69 atoms): 316 to 387 s each on 16 vCPUs (Intel Xeon).", "searches for saddles and their ends with a learned potential, and not DFT (69 atoms): 14 s on one shared H100.", "rev-vdW-DF2 force constants of an adsorbate by finite differences in our DFT code (69 atoms): 541 s on 16 vCPUs (AMD EPYC)."]}